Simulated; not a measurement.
{"series": "On MgF₂(110), one Mg atom takes 1 of an anionic ligand in exchange for the surface's halide", "what_changes": "the ligand", "about": "These values are gathered from the members' own records, and the series may have further members that aren't given here. A pair of members is compared in the methods that have both. The methods disagree on it if two put it in opposite orders, each by more than any stated margin, and it's otherwise too close to tell if one is within that margin. Signs are counted likewise. A percentage is null where the mean size is within the margin. Agreement between methods doesn't show that they're right.", "quantities": [{"quantity": "the energy to take up the last ligand from its acid, in eV", "methods_and_checks": ["A model of a step in thermal atomic layer etching. Materials and reagents are varied systematically, so this pair needn't be a known or workable etch. Each value is the energy of its equation's right side less the left, so a large positive one is a very unfavourable step. What isn't in square brackets is a gas. Each gas is the one written molecule, though some would condense or form dimers, as those of Al and Ga do strongly. Plane-wave PAW DFT, with no zero-point terms. Learned potentials proposed the structures, r²SCAN+rVV10 converged them, and any other method is a single point on those. RPBE has no dispersion term, so can put a state that dispersion binds, as it does a large adsorbed molecule, far too high. This sort missed our check against the temperatures at which chlorosilanes and TiCl₄ begin to etch fluoride powders, which tests only an order. Over 17 cases, the energy of an atom's whole removal from one flat face in r²SCAN+rVV10 put 28 of 38 like pairs (74%) in the measured order, where the mark was 75% and chance gives 50%. Those cases rest on seven slabs, and no other ligand or sort of surface was tested. With two or more ligands on the atom, one search alone can miss a far lower form. "], "members": [{"member": "Br", "note": "No reliable value was found."}, {"member": "CF₃COO", "note": "[surface] + CF₃COOH → [Mg with 1 CF₃COO] + HF.", "r²SCAN+rVV10": -0.46, "HSE06-D3(BJ)": -0.46, "rev-vdW-DF2": -0.35, "RPBE": 0.11, "ωB97M-V": -0.5}, {"member": "CH₃", "note": "[surface] + CH₄ → [Mg with 1 CH₃] + HF. By DFT, the surface with 1 CH₃ on its Mg atom and 1 F fewer is metastable by about 0.5 eV.", "r²SCAN+rVV10": 3.58, "HSE06-D3(BJ)": 3.41, "rev-vdW-DF2": 3.47, "RPBE": 3.57, "ωB97M-V": 3.5}, {"member": "CH₃COO", "note": "[surface] + CH₃COOH → [Mg with 1 CH₃COO] + HF.", "r²SCAN+rVV10": -0.46, "HSE06-D3(BJ)": -0.48, "rev-vdW-DF2": -0.37, "RPBE": 0.07, "ωB97M-V": -0.51}, {"member": "Cl", "note": "No reliable value was found."}, {"member": "C₂H₅", "note": "[surface] + C₂H₆ → [Mg with 1 C₂H₅] + HF.", "r²SCAN+rVV10": 3.63, "HSE06-D3(BJ)": 3.48, "rev-vdW-DF2": 3.57, "RPBE": 3.88, "ωB97M-V": 3.57}, {"member": "H", "note": "[surface] + H₂ → [Mg with 1 H] + HF. By a learned potential, the surface with 1 H on its Mg atom and 1 F fewer is metastable by about 0.3 eV.", "r²SCAN+rVV10": 2.6, "HSE06-D3(BJ)": 2.34, "rev-vdW-DF2": 2.42, "RPBE": 2.17, "ωB97M-V": 2.46}, {"member": "HCOO", "note": "[surface] + HCOOH → [Mg with 1 HCOO] + HF.", "r²SCAN+rVV10": -0.38, "HSE06-D3(BJ)": -0.38, "rev-vdW-DF2": -0.28, "RPBE": 0.1, "ωB97M-V": -0.42}, {"member": "I", "note": "[surface] + HI → [Mg with 1 I] + HF.", "r²SCAN+rVV10": 0.55, "HSE06-D3(BJ)": 0.31, "rev-vdW-DF2": 0.64, "RPBE": 0.83, "ωB97M-V": 0.48}, {"member": "Me₂amd", "note": "[surface] + H(Me₂amd) → [Mg with 1 Me₂amd] + HF. Me₂amd is N,N'-dimethylacetamidinate.", "r²SCAN+rVV10": 0.41, "HSE06-D3(BJ)": 0.29, "rev-vdW-DF2": 0.47, "RPBE": 1.29, "ωB97M-V": 0.34}, {"member": "NH₂", "note": "[surface] + NH₃ → [Mg with 1 NH₂] + HF. By a learned potential, the surface with 1 NH₂ on its Mg atom and 1 F fewer is metastable by about 0.3 eV.", "r²SCAN+rVV10": 1.84, "HSE06-D3(BJ)": 1.77, "rev-vdW-DF2": 1.74, "RPBE": 1.87, "ωB97M-V": 1.76}, {"member": "NMe₂", "note": "[surface] + HNMe₂ → [Mg with 1 NMe₂] + HF. NMe₂ is dimethylamide.", "r²SCAN+rVV10": 2.5, "HSE06-D3(BJ)": 2.39, "rev-vdW-DF2": 2.43, "RPBE": 2.93, "ωB97M-V": 2.42}, {"member": "OCH₃", "note": "[surface] + CH₃OH → [Mg with 1 OCH₃] + HF.", "r²SCAN+rVV10": 0.65, "HSE06-D3(BJ)": 0.59, "rev-vdW-DF2": 0.63, "RPBE": 0.93, "ωB97M-V": 0.61}, {"member": "OH", "note": "[surface] + H₂O → [Mg with 1 OH] + HF.", "r²SCAN+rVV10": 0.58, "HSE06-D3(BJ)": 0.53, "rev-vdW-DF2": 0.55, "RPBE": 0.66, "ωB97M-V": 0.54}, {"member": "OiPr", "note": "[surface] + iPrOH → [Mg with 1 OiPr] + HF. OiPr is isopropoxide.", "r²SCAN+rVV10": 0.34, "HSE06-D3(BJ)": 0.27, "rev-vdW-DF2": 0.41, "RPBE": 1.13, "ωB97M-V": 0.29}, {"member": "SCH₃", "note": "[surface] + CH₃SH → [Mg with 1 SCH₃] + HF.", "r²SCAN+rVV10": 1.31, "HSE06-D3(BJ)": 1.11, "rev-vdW-DF2": 1.31, "RPBE": 1.56, "ωB97M-V": 1.27}, {"member": "acac", "note": "[surface] + Hacac → [Mg with 1 acac] + HF. acac is acetylacetonate.", "r²SCAN+rVV10": -0.35, "HSE06-D3(BJ)": -0.45, "rev-vdW-DF2": -0.22, "RPBE": 0.4, "ωB97M-V": -0.45}, {"member": "acnac", "note": "[surface] + Hacnac → [Mg with 1 acnac] + HF. acnac is 4-iminopent-2-en-2-olate.", "r²SCAN+rVV10": -0.13, "HSE06-D3(BJ)": -0.25, "rev-vdW-DF2": -0.02, "RPBE": 0.65, "ωB97M-V": -0.22}, {"member": "dmae", "note": "[surface] + Hdmae → [Mg with 1 dmae] + HF. dmae is 2-dimethylaminoethoxide.", "r²SCAN+rVV10": -0.54, "HSE06-D3(BJ)": -0.6, "rev-vdW-DF2": -0.41, "RPBE": 0.54, "ωB97M-V": -0.61}, {"member": "hfac", "note": "[surface] + Hhfac → [Mg with 1 hfac] + HF. hfac is hexafluoroacetylacetonate.", "r²SCAN+rVV10": -0.69, "HSE06-D3(BJ)": -0.56, "rev-vdW-DF2": -0.41, "RPBE": 0.62, "ωB97M-V": -0.7}, {"member": "tfac", "note": "[surface] + Htfac → [Mg with 1 tfac] + HF. tfac is trifluoroacetylacetonate.", "r²SCAN+rVV10": -0.55, "HSE06-D3(BJ)": -0.55, "rev-vdW-DF2": -0.34, "RPBE": 0.43, "ωB97M-V": -0.64}], "agreement": {"margin": 0.03, "all methods but RPBE": {"on_each_member's_sign": {"agree": 18, "disagree": 0, "too_close_to_tell": 1}, "on_each_pair's_order": {"agree": 157, "disagree": 4, "too_close_to_tell": 10}}, "all methods": {"on_each_member's_sign": {"agree": 11, "disagree": 8}, "on_each_pair's_order": {"agree": 138, "disagree": 23, "too_close_to_tell": 10}}, "HSE06-D3(BJ) against r²SCAN+rVV10": {"on_each_member's_sign": {"agree": 19, "disagree": 0}, "on_each_pair's_order": {"agree": 160, "disagree": 2, "too_close_to_tell": 9}, "mean_difference": -0.0879, "mean_absolute_difference_as_percent_of_the_mean_size": 9.0, "mean_absolute_difference_in_changes_between_members_as_percent_of_their_mean_size": 6.8}, "rev-vdW-DF2 against r²SCAN+rVV10": {"on_each_member's_sign": {"agree": 18, "disagree": 0, "too_close_to_tell": 1}, "on_each_pair's_order": {"agree": 162, "disagree": 0, "too_close_to_tell": 9}, "mean_difference": 0.0426, "mean_absolute_difference_as_percent_of_the_mean_size": 9.0, "mean_absolute_difference_in_changes_between_members_as_percent_of_their_mean_size": 8.5}, "ωB97M-V against r²SCAN+rVV10": {"on_each_member's_sign": {"agree": 19, "disagree": 0}, "on_each_pair's_order": {"agree": 167, "disagree": 0, "too_close_to_tell": 4}, "mean_difference": -0.0653, "mean_absolute_difference_as_percent_of_the_mean_size": 5.8, "mean_absolute_difference_in_changes_between_members_as_percent_of_their_mean_size": 2.1}, "RPBE against r²SCAN+rVV10": {"on_each_member's_sign": {"agree": 11, "disagree": 8}, "on_each_pair's_order": {"agree": 142, "disagree": 20, "too_close_to_tell": 9}, "mean_difference": 0.49, "mean_absolute_difference_as_percent_of_the_mean_size": 47.3, "mean_absolute_difference_in_changes_between_members_as_percent_of_their_mean_size": 31.8}}}, {"quantity": "the energy for the atom to leave with its ligands, in eV", "methods_and_checks": ["A model of a step in thermal atomic layer etching. Materials and reagents are varied systematically, so this pair needn't be a known or workable etch. Each value is the energy of its equation's right side less the left, so a large positive one is a very unfavourable step. What isn't in square brackets is a gas. Each gas is the one written molecule, though some would condense or form dimers, as those of Al and Ga do strongly. Plane-wave PAW DFT, with no zero-point terms. Learned potentials proposed the structures, r²SCAN+rVV10 converged them, and any other method is a single point on those. RPBE has no dispersion term, so can put a state that dispersion binds, as it does a large adsorbed molecule, far too high. This sort missed our check against the temperatures at which chlorosilanes and TiCl₄ begin to etch fluoride powders, which tests only an order. Over 17 cases, the energy of an atom's whole removal from one flat face in r²SCAN+rVV10 put 28 of 38 like pairs (74%) in the measured order, where the mark was 75% and chance gives 50%. Those cases rest on seven slabs, and no other ligand or sort of surface was tested. With two or more ligands on the atom, one search alone can miss a far lower form. "], "members": [{"member": "Br", "note": "No reliable value was found."}, {"member": "CF₃COO", "note": "[Mg with 1 CF₃COO] → [vacancy] + MgF(CF₃COO). In r²SCAN+rVV10 the vacancy can heal by 1.0 eV.", "r²SCAN+rVV10": 6.21, "HSE06-D3(BJ)": 5.95, "rev-vdW-DF2": 5.4, "RPBE": 3.93, "ωB97M-V": 6.03}, {"member": "CH₃", "note": "[Mg with 1 CH₃] → [vacancy] + MgF(CH₃). By DFT, the surface with 1 CH₃ on its Mg atom and 1 F fewer is metastable by about 0.5 eV. In r²SCAN+rVV10 the vacancy can heal by 1.0 eV.", "r²SCAN+rVV10": 4.69, "HSE06-D3(BJ)": 4.45, "rev-vdW-DF2": 3.91, "RPBE": 2.72, "ωB97M-V": 4.42}, {"member": "CH₃COO", "note": "[Mg with 1 CH₃COO] → [vacancy] + MgF(CH₃COO). In r²SCAN+rVV10 the vacancy can heal by 1.0 eV.", "r²SCAN+rVV10": 6.19, "HSE06-D3(BJ)": 5.93, "rev-vdW-DF2": 5.39, "RPBE": 3.95, "ωB97M-V": 6.0}, {"member": "Cl", "note": "No reliable value was found."}, {"member": "C₂H₅", "note": "[Mg with 1 C₂H₅] → [vacancy] + MgF(C₂H₅). In r²SCAN+rVV10 the vacancy can heal by 1.0 eV.", "r²SCAN+rVV10": 4.8, "HSE06-D3(BJ)": 4.55, "rev-vdW-DF2": 3.96, "RPBE": 2.57, "ωB97M-V": 4.52}, {"member": "H", "note": "[Mg with 1 H] → [vacancy] + MgHF. By a learned potential, the surface with 1 H on its Mg atom and 1 F fewer is metastable by about 0.3 eV. In r²SCAN+rVV10 the vacancy can heal by 1.0 eV.", "r²SCAN+rVV10": 5.28, "HSE06-D3(BJ)": 5.11, "rev-vdW-DF2": 4.6, "RPBE": 3.74, "ωB97M-V": 5.04}, {"member": "HCOO", "note": "[Mg with 1 HCOO] → [vacancy] + MgF(HCOO). In r²SCAN+rVV10 the vacancy can heal by 1.0 eV.", "r²SCAN+rVV10": 6.14, "HSE06-D3(BJ)": 5.87, "rev-vdW-DF2": 5.34, "RPBE": 3.95, "ωB97M-V": 5.95}, {"member": "I", "note": "[Mg with 1 I] → [vacancy] + MgFI. In r²SCAN+rVV10 the vacancy can heal by 1.0 eV.", "r²SCAN+rVV10": 5.37, "HSE06-D3(BJ)": 5.26, "rev-vdW-DF2": 4.59, "RPBE": 3.29, "ωB97M-V": 5.18}, {"member": "Me₂amd", "note": "[Mg with 1 Me₂amd] → [vacancy] + MgF(Me₂amd). In r²SCAN+rVV10 the vacancy can heal by 1.0 eV.", "r²SCAN+rVV10": 5.72, "HSE06-D3(BJ)": 5.53, "rev-vdW-DF2": 4.93, "RPBE": 3.13, "ωB97M-V": 5.56}, {"member": "NH₂", "note": "[Mg with 1 NH₂] → [vacancy] + MgF(NH₂). By a learned potential, the surface with 1 NH₂ on its Mg atom and 1 F fewer is metastable by about 0.3 eV. In r²SCAN+rVV10 the vacancy can heal by 1.0 eV.", "r²SCAN+rVV10": 5.69, "HSE06-D3(BJ)": 5.44, "rev-vdW-DF2": 4.97, "RPBE": 3.79, "ωB97M-V": 5.47}, {"member": "NMe₂", "note": "[Mg with 1 NMe₂] → [vacancy] + MgF(NMe₂). In r²SCAN+rVV10 the vacancy can heal by 1.0 eV.", "r²SCAN+rVV10": 5.17, "HSE06-D3(BJ)": 4.94, "rev-vdW-DF2": 4.39, "RPBE": 2.87, "ωB97M-V": 4.96}, {"member": "OCH₃", "note": "[Mg with 1 OCH₃] → [vacancy] + MgF(OCH₃). In r²SCAN+rVV10 the vacancy can heal by 1.0 eV.", "r²SCAN+rVV10": 6.22, "HSE06-D3(BJ)": 5.99, "rev-vdW-DF2": 5.46, "RPBE": 4.15, "ωB97M-V": 6.0}, {"member": "OH", "note": "[Mg with 1 OH] → [vacancy] + MgF(OH). In r²SCAN+rVV10 the vacancy can heal by 1.0 eV.", "r²SCAN+rVV10": 6.29, "HSE06-D3(BJ)": 6.07, "rev-vdW-DF2": 5.54, "RPBE": 4.42, "ωB97M-V": 6.06}, {"member": "OiPr", "note": "[Mg with 1 OiPr] → [vacancy] + MgF(OiPr). In r²SCAN+rVV10 the vacancy can heal by 1.0 eV.", "r²SCAN+rVV10": 6.52, "HSE06-D3(BJ)": 6.3, "rev-vdW-DF2": 5.67, "RPBE": 3.95, "ωB97M-V": 6.31}, {"member": "SCH₃", "note": "[Mg with 1 SCH₃] → [vacancy] + MgF(SCH₃). In r²SCAN+rVV10 the vacancy can heal by 1.0 eV.", "r²SCAN+rVV10": 5.6, "HSE06-D3(BJ)": 5.43, "rev-vdW-DF2": 4.82, "RPBE": 3.47, "ωB97M-V": 5.37}, {"member": "acac", "note": "[Mg with 1 acac] → [vacancy] + MgF(acac). In r²SCAN+rVV10 the vacancy can heal by 1.0 eV.", "r²SCAN+rVV10": 5.68, "HSE06-D3(BJ)": 5.49, "rev-vdW-DF2": 4.89, "RPBE": 3.28, "ωB97M-V": 5.5}, {"member": "acnac", "note": "[Mg with 1 acnac] → [vacancy] + MgF(acnac). In r²SCAN+rVV10 the vacancy can heal by 1.0 eV.", "r²SCAN+rVV10": 5.69, "HSE06-D3(BJ)": 5.53, "rev-vdW-DF2": 4.92, "RPBE": 3.26, "ωB97M-V": 5.54}, {"member": "dmae", "note": "[Mg with 1 dmae] → [vacancy] + MgF(dmae). In r²SCAN+rVV10 the vacancy can heal by 1.0 eV.", "r²SCAN+rVV10": 6.57, "HSE06-D3(BJ)": 6.36, "rev-vdW-DF2": 5.73, "RPBE": 3.85, "ωB97M-V": 6.4}, {"member": "hfac", "note": "[Mg with 1 hfac] → [vacancy] + MgF(hfac). In r²SCAN+rVV10 the vacancy can heal by 1.0 eV.", "r²SCAN+rVV10": 5.98, "HSE06-D3(BJ)": 5.59, "rev-vdW-DF2": 5.05, "RPBE": 3.02, "ωB97M-V": 5.74}, {"member": "tfac", "note": "[Mg with 1 tfac] → [vacancy] + MgF(tfac). In r²SCAN+rVV10 the vacancy can heal by 1.0 eV.", "r²SCAN+rVV10": 5.9, "HSE06-D3(BJ)": 5.61, "rev-vdW-DF2": 5.04, "RPBE": 3.27, "ωB97M-V": 5.71}], "agreement": {"margin": 0.03, "all methods but RPBE": {"on_each_member's_sign": {"agree": 19, "disagree": 0}, "on_each_pair's_order": {"agree": 159, "disagree": 3, "too_close_to_tell": 9}}, "all methods": {"on_each_member's_sign": {"agree": 19, "disagree": 0}, "on_each_pair's_order": {"agree": 121, "disagree": 33, "too_close_to_tell": 17}}, "HSE06-D3(BJ) against r²SCAN+rVV10": {"on_each_member's_sign": {"agree": 19, "disagree": 0}, "on_each_pair's_order": {"agree": 161, "disagree": 0, "too_close_to_tell": 10}, "mean_difference": -0.227, "mean_absolute_difference_as_percent_of_the_mean_size": 3.9, "mean_absolute_difference_in_changes_between_members_as_percent_of_their_mean_size": 10.5}, "rev-vdW-DF2 against r²SCAN+rVV10": {"on_each_member's_sign": {"agree": 19, "disagree": 0}, "on_each_pair's_order": {"agree": 161, "disagree": 0, "too_close_to_tell": 10}, "mean_difference": -0.795, "mean_absolute_difference_as_percent_of_the_mean_size": 13.8, "mean_absolute_difference_in_changes_between_members_as_percent_of_their_mean_size": 9.7}, "ωB97M-V against r²SCAN+rVV10": {"on_each_member's_sign": {"agree": 19, "disagree": 0}, "on_each_pair's_order": {"agree": 161, "disagree": 0, "too_close_to_tell": 10}, "mean_difference": -0.208, "mean_absolute_difference_as_percent_of_the_mean_size": 3.6, "mean_absolute_difference_in_changes_between_members_as_percent_of_their_mean_size": 6.6}, "RPBE against r²SCAN+rVV10": {"on_each_member's_sign": {"agree": 19, "disagree": 0}, "on_each_pair's_order": {"agree": 123, "disagree": 30, "too_close_to_tell": 18}, "mean_difference": -2.27, "mean_absolute_difference_as_percent_of_the_mean_size": 39.3, "mean_absolute_difference_in_changes_between_members_as_percent_of_their_mean_size": 63.1}}}, {"quantity": "the energy of the whole removal from this site, in eV", "methods_and_checks": ["A model of a step in thermal atomic layer etching. Materials and reagents are varied systematically, so this pair needn't be a known or workable etch. Each value is the energy of its equation's right side less the left, so a large positive one is a very unfavourable step. What isn't in square brackets is a gas. Each gas is the one written molecule, though some would condense or form dimers, as those of Al and Ga do strongly. Plane-wave PAW DFT, with no zero-point terms. Learned potentials proposed the structures, r²SCAN+rVV10 converged them, and any other method is a single point on those. RPBE has no dispersion term, so can put a state that dispersion binds, as it does a large adsorbed molecule, far too high. This sort missed our check against the temperatures at which chlorosilanes and TiCl₄ begin to etch fluoride powders, which tests only an order. Over 17 cases, the energy of an atom's whole removal from one flat face in r²SCAN+rVV10 put 28 of 38 like pairs (74%) in the measured order, where the mark was 75% and chance gives 50%. Those cases rest on seven slabs, and no other ligand or sort of surface was tested. With two or more ligands on the atom, one search alone can miss a far lower form. "], "members": [{"member": "Br", "note": "[surface] + HBr → [vacancy] + MgFBr + HF. In r²SCAN+rVV10 the vacancy can heal by 1.0 eV.", "r²SCAN+rVV10": 5.9, "HSE06-D3(BJ)": 5.57, "rev-vdW-DF2": 5.2, "RPBE": 4.1, "ωB97M-V": 5.64}, {"member": "CF₃COO", "note": "[surface] + CF₃COOH → [vacancy] + MgF(CF₃COO) + HF. In r²SCAN+rVV10 the vacancy can heal by 1.0 eV.", "r²SCAN+rVV10": 5.75, "HSE06-D3(BJ)": 5.49, "rev-vdW-DF2": 5.05, "RPBE": 4.04, "ωB97M-V": 5.53}, {"member": "CH₃", "note": "[surface] + CH₄ → [vacancy] + MgF(CH₃) + HF. In r²SCAN+rVV10 the vacancy can heal by 1.0 eV.", "r²SCAN+rVV10": 8.26, "HSE06-D3(BJ)": 7.86, "rev-vdW-DF2": 7.38, "RPBE": 6.3, "ωB97M-V": 7.91}, {"member": "CH₃COO", "note": "[surface] + CH₃COOH → [vacancy] + MgF(CH₃COO) + HF. In r²SCAN+rVV10 the vacancy can heal by 1.0 eV.", "r²SCAN+rVV10": 5.72, "HSE06-D3(BJ)": 5.45, "rev-vdW-DF2": 5.02, "RPBE": 4.02, "ωB97M-V": 5.49}, {"member": "Cl", "note": "[surface] + HCl → [vacancy] + MgFCl + HF. In r²SCAN+rVV10 the vacancy can heal by 1.0 eV.", "r²SCAN+rVV10": 6.0, "HSE06-D3(BJ)": 5.69, "rev-vdW-DF2": 5.28, "RPBE": 4.19, "ωB97M-V": 5.74}, {"member": "C₂H₅", "note": "[surface] + C₂H₆ → [vacancy] + MgF(C₂H₅) + HF. In r²SCAN+rVV10 the vacancy can heal by 1.0 eV.", "r²SCAN+rVV10": 8.43, "HSE06-D3(BJ)": 8.02, "rev-vdW-DF2": 7.53, "RPBE": 6.46, "ωB97M-V": 8.08}, {"member": "H", "note": "[surface] + H₂ → [vacancy] + MgHF + HF. In r²SCAN+rVV10 the vacancy can heal by 1.0 eV.", "r²SCAN+rVV10": 7.88, "HSE06-D3(BJ)": 7.46, "rev-vdW-DF2": 7.02, "RPBE": 5.91, "ωB97M-V": 7.5}, {"member": "HCOO", "note": "[surface] + HCOOH → [vacancy] + MgF(HCOO) + HF. In r²SCAN+rVV10 the vacancy can heal by 1.0 eV.", "r²SCAN+rVV10": 5.76, "HSE06-D3(BJ)": 5.49, "rev-vdW-DF2": 5.06, "RPBE": 4.05, "ωB97M-V": 5.52}, {"member": "I", "note": "[surface] + HI → [vacancy] + MgFI + HF. In r²SCAN+rVV10 the vacancy can heal by 1.0 eV.", "r²SCAN+rVV10": 5.92, "HSE06-D3(BJ)": 5.57, "rev-vdW-DF2": 5.24, "RPBE": 4.12, "ωB97M-V": 5.67}, {"member": "Me₂amd", "note": "[surface] + H(Me₂amd) → [vacancy] + MgF(Me₂amd) + HF. In r²SCAN+rVV10 the vacancy can heal by 1.0 eV.", "r²SCAN+rVV10": 6.13, "HSE06-D3(BJ)": 5.82, "rev-vdW-DF2": 5.41, "RPBE": 4.42, "ωB97M-V": 5.9}, {"member": "NH₂", "note": "[surface] + NH₃ → [vacancy] + MgF(NH₂) + HF. In r²SCAN+rVV10 the vacancy can heal by 1.0 eV.", "r²SCAN+rVV10": 7.53, "HSE06-D3(BJ)": 7.21, "rev-vdW-DF2": 6.71, "RPBE": 5.67, "ωB97M-V": 7.22}, {"member": "NMe₂", "note": "[surface] + HNMe₂ → [vacancy] + MgF(NMe₂) + HF. In r²SCAN+rVV10 the vacancy can heal by 1.0 eV.", "r²SCAN+rVV10": 7.66, "HSE06-D3(BJ)": 7.33, "rev-vdW-DF2": 6.82, "RPBE": 5.8, "ωB97M-V": 7.38}, {"member": "OCH₃", "note": "[surface] + CH₃OH → [vacancy] + MgF(OCH₃) + HF. In r²SCAN+rVV10 the vacancy can heal by 1.0 eV.", "r²SCAN+rVV10": 6.87, "HSE06-D3(BJ)": 6.59, "rev-vdW-DF2": 6.09, "RPBE": 5.08, "ωB97M-V": 6.61}, {"member": "OH", "note": "[surface] + H₂O → [vacancy] + MgF(OH) + HF. In r²SCAN+rVV10 the vacancy can heal by 1.0 eV.", "r²SCAN+rVV10": 6.87, "HSE06-D3(BJ)": 6.6, "rev-vdW-DF2": 6.09, "RPBE": 5.07, "ωB97M-V": 6.6}, {"member": "OiPr", "note": "[surface] + iPrOH → [vacancy] + MgF(OiPr) + HF. In r²SCAN+rVV10 the vacancy can heal by 1.0 eV.", "r²SCAN+rVV10": 6.86, "HSE06-D3(BJ)": 6.57, "rev-vdW-DF2": 6.08, "RPBE": 5.08, "ωB97M-V": 6.6}, {"member": "SCH₃", "note": "[surface] + CH₃SH → [vacancy] + MgF(SCH₃) + HF. In r²SCAN+rVV10 the vacancy can heal by 1.0 eV.", "r²SCAN+rVV10": 6.91, "HSE06-D3(BJ)": 6.54, "rev-vdW-DF2": 6.13, "RPBE": 5.03, "ωB97M-V": 6.65}, {"member": "acac", "note": "[surface] + Hacac → [vacancy] + MgF(acac) + HF. In r²SCAN+rVV10 the vacancy can heal by 1.0 eV.", "r²SCAN+rVV10": 5.33, "HSE06-D3(BJ)": 5.04, "rev-vdW-DF2": 4.67, "RPBE": 3.68, "ωB97M-V": 5.05}, {"member": "acnac", "note": "[surface] + Hacnac → [vacancy] + MgF(acnac) + HF. In r²SCAN+rVV10 the vacancy can heal by 1.0 eV.", "r²SCAN+rVV10": 5.57, "HSE06-D3(BJ)": 5.28, "rev-vdW-DF2": 4.89, "RPBE": 3.91, "ωB97M-V": 5.31}, {"member": "dmae", "note": "[surface] + Hdmae → [vacancy] + MgF(dmae) + HF. In r²SCAN+rVV10 the vacancy can heal by 1.0 eV.", "r²SCAN+rVV10": 6.02, "HSE06-D3(BJ)": 5.75, "rev-vdW-DF2": 5.31, "RPBE": 4.39, "ωB97M-V": 5.79}, {"member": "hfac", "note": "[surface] + Hhfac → [vacancy] + MgF(hfac) + HF. In r²SCAN+rVV10 the vacancy can heal by 1.0 eV.", "r²SCAN+rVV10": 5.29, "HSE06-D3(BJ)": 5.02, "rev-vdW-DF2": 4.64, "RPBE": 3.64, "ωB97M-V": 5.05}, {"member": "tfac", "note": "[surface] + Htfac → [vacancy] + MgF(tfac) + HF. In r²SCAN+rVV10 the vacancy can heal by 1.0 eV.", "r²SCAN+rVV10": 5.35, "HSE06-D3(BJ)": 5.06, "rev-vdW-DF2": 4.69, "RPBE": 3.7, "ωB97M-V": 5.06}], "agreement": {"margin": 0.03, "all methods but RPBE": {"on_each_member's_sign": {"agree": 21, "disagree": 0}, "on_each_pair's_order": {"agree": 196, "disagree": 2, "too_close_to_tell": 12}}, "all methods": {"on_each_member's_sign": {"agree": 21, "disagree": 0}, "on_each_pair's_order": {"agree": 195, "disagree": 3, "too_close_to_tell": 12}}, "HSE06-D3(BJ) against r²SCAN+rVV10": {"on_each_member's_sign": {"agree": 21, "disagree": 0}, "on_each_pair's_order": {"agree": 198, "disagree": 2, "too_close_to_tell": 10}, "mean_difference": -0.314, "mean_absolute_difference_as_percent_of_the_mean_size": 4.9, "mean_absolute_difference_in_changes_between_members_as_percent_of_their_mean_size": 4.8}, "rev-vdW-DF2 against r²SCAN+rVV10": {"on_each_member's_sign": {"agree": 21, "disagree": 0}, "on_each_pair's_order": {"agree": 201, "disagree": 0, "too_close_to_tell": 9}, "mean_difference": -0.748, "mean_absolute_difference_as_percent_of_the_mean_size": 11.5, "mean_absolute_difference_in_changes_between_members_as_percent_of_their_mean_size": 7.7}, "ωB97M-V against r²SCAN+rVV10": {"on_each_member's_sign": {"agree": 21, "disagree": 0}, "on_each_pair's_order": {"agree": 199, "disagree": 0, "too_close_to_tell": 11}, "mean_difference": -0.272, "mean_absolute_difference_as_percent_of_the_mean_size": 4.2, "mean_absolute_difference_in_changes_between_members_as_percent_of_their_mean_size": 4.1}, "RPBE against r²SCAN+rVV10": {"on_each_member's_sign": {"agree": 21, "disagree": 0}, "on_each_pair's_order": {"agree": 197, "disagree": 3, "too_close_to_tell": 10}, "mean_difference": -1.78, "mean_absolute_difference_as_percent_of_the_mean_size": 27.5, "mean_absolute_difference_in_changes_between_members_as_percent_of_their_mean_size": 11.2}}}, {"quantity": "the energy of the whole removal from the bulk crystal, in eV", "methods_and_checks": ["A model of a step in thermal atomic layer etching. Materials and reagents are varied systematically, so this pair needn't be a known or workable etch. Each value is the energy of its equation's right side less the left, so a large positive one is a very unfavourable step. What isn't in square brackets is a gas. Each gas is the one written molecule, though some would condense or form dimers, as those of Al and Ga do strongly. Plane-wave PAW DFT, with no zero-point terms. Learned potentials proposed the structures, r²SCAN+rVV10 converged them, and any other method is a single point on those. RPBE has no dispersion term, so can put a state that dispersion binds, as it does a large adsorbed molecule, far too high. This sort missed our check against the temperatures at which chlorosilanes and TiCl₄ begin to etch fluoride powders, which tests only an order. Over 17 cases, the energy of an atom's whole removal from one flat face in r²SCAN+rVV10 put 28 of 38 like pairs (74%) in the measured order, where the mark was 75% and chance gives 50%. Those cases rest on seven slabs, and no other ligand or sort of surface was tested. With two or more ligands on the atom, one search alone can miss a far lower form. "], "members": [{"member": "Br", "note": "[Mg's share of the crystal] + HBr → MgFBr + HF.", "r²SCAN+rVV10": 4.06, "HSE06-D3(BJ)": 3.86, "rev-vdW-DF2": 3.6, "RPBE": 2.77, "ωB97M-V": 3.87}, {"member": "CF₃COO", "note": "[Mg's share of the crystal] + CF₃COOH → MgF(CF₃COO) + HF.", "r²SCAN+rVV10": 3.92, "HSE06-D3(BJ)": 3.77, "rev-vdW-DF2": 3.44, "RPBE": 2.71, "ωB97M-V": 3.75}, {"member": "CH₃", "note": "[Mg's share of the crystal] + CH₄ → MgF(CH₃) + HF.", "r²SCAN+rVV10": 6.42, "HSE06-D3(BJ)": 6.15, "rev-vdW-DF2": 5.78, "RPBE": 4.96, "ωB97M-V": 6.14}, {"member": "CH₃COO", "note": "[Mg's share of the crystal] + CH₃COOH → MgF(CH₃COO) + HF.", "r²SCAN+rVV10": 3.89, "HSE06-D3(BJ)": 3.74, "rev-vdW-DF2": 3.41, "RPBE": 2.69, "ωB97M-V": 3.71}, {"member": "Cl", "note": "[Mg's share of the crystal] + HCl → MgFCl + HF.", "r²SCAN+rVV10": 4.16, "HSE06-D3(BJ)": 3.97, "rev-vdW-DF2": 3.68, "RPBE": 2.86, "ωB97M-V": 3.96}, {"member": "C₂H₅", "note": "[Mg's share of the crystal] + C₂H₆ → MgF(C₂H₅) + HF.", "r²SCAN+rVV10": 6.6, "HSE06-D3(BJ)": 6.31, "rev-vdW-DF2": 5.92, "RPBE": 5.12, "ωB97M-V": 6.31}, {"member": "H", "note": "[Mg's share of the crystal] + H₂ → MgHF + HF.", "r²SCAN+rVV10": 6.04, "HSE06-D3(BJ)": 5.74, "rev-vdW-DF2": 5.41, "RPBE": 4.58, "ωB97M-V": 5.73}, {"member": "HCOO", "note": "[Mg's share of the crystal] + HCOOH → MgF(HCOO) + HF.", "r²SCAN+rVV10": 3.92, "HSE06-D3(BJ)": 3.78, "rev-vdW-DF2": 3.45, "RPBE": 2.72, "ωB97M-V": 3.75}, {"member": "I", "note": "[Mg's share of the crystal] + HI → MgFI + HF.", "r²SCAN+rVV10": 4.08, "HSE06-D3(BJ)": 3.85, "rev-vdW-DF2": 3.63, "RPBE": 2.79, "ωB97M-V": 3.89}, {"member": "Me₂amd", "note": "[Mg's share of the crystal] + H(Me₂amd) → MgF(Me₂amd) + HF.", "r²SCAN+rVV10": 4.29, "HSE06-D3(BJ)": 4.11, "rev-vdW-DF2": 3.8, "RPBE": 3.09, "ωB97M-V": 4.13}, {"member": "NH₂", "note": "[Mg's share of the crystal] + NH₃ → MgF(NH₂) + HF.", "r²SCAN+rVV10": 5.69, "HSE06-D3(BJ)": 5.49, "rev-vdW-DF2": 5.11, "RPBE": 4.33, "ωB97M-V": 5.45}, {"member": "NMe₂", "note": "[Mg's share of the crystal] + HNMe₂ → MgF(NMe₂) + HF.", "r²SCAN+rVV10": 5.83, "HSE06-D3(BJ)": 5.61, "rev-vdW-DF2": 5.22, "RPBE": 4.47, "ωB97M-V": 5.61}, {"member": "OCH₃", "note": "[Mg's share of the crystal] + CH₃OH → MgF(OCH₃) + HF.", "r²SCAN+rVV10": 5.03, "HSE06-D3(BJ)": 4.87, "rev-vdW-DF2": 4.48, "RPBE": 3.75, "ωB97M-V": 4.83}, {"member": "OH", "note": "[Mg's share of the crystal] + H₂O → MgF(OH) + HF.", "r²SCAN+rVV10": 5.04, "HSE06-D3(BJ)": 4.88, "rev-vdW-DF2": 4.49, "RPBE": 3.74, "ωB97M-V": 4.82}, {"member": "OiPr", "note": "[Mg's share of the crystal] + iPrOH → MgF(OiPr) + HF.", "r²SCAN+rVV10": 5.03, "HSE06-D3(BJ)": 4.85, "rev-vdW-DF2": 4.47, "RPBE": 3.75, "ωB97M-V": 4.82}, {"member": "SCH₃", "note": "[Mg's share of the crystal] + CH₃SH → MgF(SCH₃) + HF.", "r²SCAN+rVV10": 5.08, "HSE06-D3(BJ)": 4.83, "rev-vdW-DF2": 4.52, "RPBE": 3.7, "ωB97M-V": 4.87}, {"member": "acac", "note": "[Mg's share of the crystal] + Hacac → MgF(acac) + HF.", "r²SCAN+rVV10": 3.5, "HSE06-D3(BJ)": 3.33, "rev-vdW-DF2": 3.07, "RPBE": 2.34, "ωB97M-V": 3.28}, {"member": "acnac", "note": "[Mg's share of the crystal] + Hacnac → MgF(acnac) + HF.", "r²SCAN+rVV10": 3.73, "HSE06-D3(BJ)": 3.56, "rev-vdW-DF2": 3.29, "RPBE": 2.57, "ωB97M-V": 3.54}, {"member": "dmae", "note": "[Mg's share of the crystal] + Hdmae → MgF(dmae) + HF.", "r²SCAN+rVV10": 4.19, "HSE06-D3(BJ)": 4.04, "rev-vdW-DF2": 3.71, "RPBE": 3.06, "ωB97M-V": 4.02}, {"member": "hfac", "note": "[Mg's share of the crystal] + Hhfac → MgF(hfac) + HF.", "r²SCAN+rVV10": 3.46, "HSE06-D3(BJ)": 3.31, "rev-vdW-DF2": 3.03, "RPBE": 2.31, "ωB97M-V": 3.27}, {"member": "tfac", "note": "[Mg's share of the crystal] + Htfac → MgF(tfac) + HF.", "r²SCAN+rVV10": 3.51, "HSE06-D3(BJ)": 3.34, "rev-vdW-DF2": 3.09, "RPBE": 2.37, "ωB97M-V": 3.29}], "agreement": {"margin": 0.03, "all methods but RPBE": {"on_each_member's_sign": {"agree": 21, "disagree": 0}, "on_each_pair's_order": {"agree": 196, "disagree": 2, "too_close_to_tell": 12}}, "all methods": {"on_each_member's_sign": {"agree": 21, "disagree": 0}, "on_each_pair's_order": {"agree": 195, "disagree": 3, "too_close_to_tell": 12}}, "HSE06-D3(BJ) against r²SCAN+rVV10": {"on_each_member's_sign": {"agree": 21, "disagree": 0}, "on_each_pair's_order": {"agree": 196, "disagree": 2, "too_close_to_tell": 12}, "mean_difference": -0.194, "mean_absolute_difference_as_percent_of_the_mean_size": 4.2, "mean_absolute_difference_in_changes_between_members_as_percent_of_their_mean_size": 4.7}, "rev-vdW-DF2 against r²SCAN+rVV10": {"on_each_member's_sign": {"agree": 21, "disagree": 0}, "on_each_pair's_order": {"agree": 200, "disagree": 0, "too_close_to_tell": 10}, "mean_difference": -0.518, "mean_absolute_difference_as_percent_of_the_mean_size": 11.2, "mean_absolute_difference_in_changes_between_members_as_percent_of_their_mean_size": 7.8}, "ωB97M-V against r²SCAN+rVV10": {"on_each_member's_sign": {"agree": 21, "disagree": 0}, "on_each_pair's_order": {"agree": 199, "disagree": 0, "too_close_to_tell": 11}, "mean_difference": -0.211, "mean_absolute_difference_as_percent_of_the_mean_size": 4.5, "mean_absolute_difference_in_changes_between_members_as_percent_of_their_mean_size": 3.9}, "RPBE against r²SCAN+rVV10": {"on_each_member's_sign": {"agree": 21, "disagree": 0}, "on_each_pair's_order": {"agree": 196, "disagree": 3, "too_close_to_tell": 11}, "mean_difference": -1.28, "mean_absolute_difference_as_percent_of_the_mean_size": 27.5, "mean_absolute_difference_in_changes_between_members_as_percent_of_their_mean_size": 11.2}}}]}